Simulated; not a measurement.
{"formula": "Pt8In2Sb", "space_group": "P4/mmm", "property": "relaxed structure and formation energy", "method": {"name": "r²SCAN", "program": "our DFT code", "known_error": "On alloys and other crystals with few anions or none in our tests, it missed measured formation enthalpies by 0.05 eV per atom and volumes by 1.5% on average. Its competing phases and elements may have used any of our builds. Put on one zero, their energies agreed within 0.13 meV per atom in nine of ten, but about one magnetic run in fifty ended in another state."}, "notes": ["A learned potential took the relaxation's first steps, and DFT finished it. No distortion of lower symmetry was looked for, except any that an order of spins or orbitals brings, so the crystal may be unstable against one.", "The values with spin–orbit coupling rest on a further run, with no atom moved. All the others leave it out. In our tests on six compounds, our DFT code and VASP differed by 0.01 eV per atom on average in the coupling's effect on the formation energy.", "The hull is built from a list of measured and predicted phases of these elements, in the same method. Most of those were relaxed by a learned potential and then loosely by DFT, which in a few left the potential's cell as it was.", "In our tests the cohesive energies of 22 transition metals missed by 0.4 eV per atom on average, and a compound carries its elements' errors in proportion.", "The states at the Fermi level are averaged over about 0.1 eV.", "A label such as Pt1 counts that element's sites, in the structure's order.", "The formation energy is relative to fcc Pt, tetragonal In and rhombohedral Sb.", "Our list of phases has no other structure of this formula, so none was compared."], "values": {"formation_energy_eV_per_atom": -0.424, "energy_above_hull_meV_per_atom": 0, "cohesive_energy_eV_per_atom": 5.22, "band_gap_eV": 0.0, "states_at_fermi_level_per_eV_per_atom": 0.48, "unenhanced_sommerfeld_coefficient_mJ_per_K2_per_mol_of_atoms": 1.12, "density_g_per_cm3": 16.95, "volume_Å3_per_atom": 17.03, "magnetic_order": "none", "formation_energy_with_spin_orbit_eV_per_atom": -0.383, "band_gap_with_spin_orbit_eV": 0.0, "states_at_fermi_level_with_spin_orbit_per_eV_per_atom": 0.41, "dimensions_of_bonding": 3, "is_polar": false, "nearest_neighbours_Å": {"Pt–Sb": 2.68, "Pt–Pt": 2.83, "Pt–In": 2.84}, "neighbours": {"Pt1": "8 Pt (4 at 2.83 and 4 at 2.84 Å) and 4 In at 2.84 Å [cuboctahedron]", "Pt2": "8 Pt (4 at 2.83 and 4 at 2.85 Å) and 4 In at 2.84 Å [cuboctahedron]", "Pt3": "2 Sb at 2.68 Å, 2 In at 2.84 Å and 6 Pt (4 at 2.84 and 2 at 2.85 Å)", "In": "12 Pt at 2.84 Å [cuboctahedron]", "Sb": "8 Pt at 2.68 Å [distorted cube]"}, "lowest_mixture_of_other_formulas": [{"formula": "Pt5InSb", "space_group": "P4/mmm", "share_of_atoms": 0.636, "formation_energy_eV_per_atom": -0.416, "structure_is_by_analogy": true}, {"formula": "Pt3In", "space_group": "Pm-3m", "share_of_atoms": 0.364, "formation_energy_eV_per_atom": -0.433, "structure_is_from": "the Materials Project"}], "energy_above_that_mixture_meV_per_atom": -1}, "structure": {"cell": {"a": 4.021, "c": 11.586}, "sites": [["Pt", "2e", 0, 0.5, 0.5], ["Pt", "2g", 0, 0, 0.328], ["Pt", "4i", 0, 0.5, 0.1534], ["In", "2h", 0.5, 0.5, 0.3268], ["Sb", "1a", 0, 0, 0]], "relaxed_in": "r²SCAN", "before_relaxation": {"source": "a calculated one, made by putting other elements into a structure from the Materials Project or the Crystallography Open Database and relaxing it with the learned potential PET-OMat", "space_group": "P4/mmm", "cell": {"a": 4.06, "c": 11.641}, "sites": [["Pt", "2e", 0, 0.5, 0.5], ["Pt", "2g", 0, 0, 0.3283], ["Pt", "4i", 0, 0.5, 0.1535], ["In", "2h", 0.5, 0.5, 0.3264], ["Sb", "1a", 0, 0, 0]]}}, "notes_on_the_results": {"notes": ["The relaxed crystal is itself among the listed phases, one built by analogy with a form of Pt₈In₂As.", "No lower state came from starting with parallel spins."]}, "run_times": {"relaxation_and_ground_state": ["The learned potential PET-MAD, first guess at the structure, which DFT may not use (11 atoms): 13 s on 4 vCPUs (Intel Xeon).", "Our DFT code, r²SCAN single point, 5 runs (11 atoms): from 12 s (243 k-points, light settings) to 21 s (432 k-points) on 4 vCPUs (AMD EPYC), summing to 82 s.", "Our DFT code, r²SCAN relaxation (11 atoms, 196 k-points, 4 steps): 10 s on 16 vCPUs (AMD EPYC).", "Our DFT code, r²SCAN single point with band energies (11 atoms, 256 k-points, bands at 115 k-points): 13 s on 16 vCPUs (AMD EPYC).", "Our DFT code, r²SCAN single point with density of states (11 atoms, 147 k-points, 1,176-point k-mesh for the density of states): 10 s on 16 vCPUs (AMD EPYC).", "Our DFT code, r²SCAN+SOC single point with density of states (11 atoms, 147 k-points, 1,176-point k-mesh for the density of states): 37 s on 16 vCPUs (AMD EPYC).", "Together these used 25 vCPU-minutes."]}}